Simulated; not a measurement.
{"formula": "Ca2ScPd4Sn3", "space_group": "P-4m2", "property": "optical response and colour of a metal", "method": {"name": "r²SCAN", "program": "dft", "known_error": "In our tests on 21 metals, its reflectance near 633 nm missed the measured one by 4 percentage points in the median, but by 19 to 28 in copper, TiN and AuAl₂, and in an earlier test by 38 in VN."}, "notes": ["The spectrum is that of independent particles, without local fields or spin–orbit coupling. The free electrons' damping isn't calculated, but taken as 0.1 eV. The transitions between bands are smeared by 0.1 eV, and their lifetimes, which would smooth peaks and dips, are left out.", "A reflectance is a flat surface's at normal incidence, and the colour is that of its mirror reflection in daylight. They and ε are means over polarisations. The film is free-standing and has that mean ε, and the sunlight is AM1.5G. The sphere is far smaller than the wavelength, and a value for a range is a mean over photon energy. The dip is the lowest clear local minimum from 390 to 750 nm, and its place is only rough.", "The lowest plasmon is taken as the first energy at which ε₁ rises through zero with an ε₂ under 2, or under 5 if that zero is sharp. The strongest peak of energy loss can lie far higher. Over 8 eV ε₁ often grazes zero, so the plasmon can be many eV wide, and another zero could have counted. Its energy hasn't been tested against measurement."], "structure": {"cell": {"a": 4.449, "c": 11.206}, "sites": [["Ca", "2g", 0, 0.5, 0.2645], ["Sc", "1a", 0, 0, 0], ["Pd", "1c", 0.5, 0.5, 0.5], ["Pd", "1d", 0, 0, 0.5], ["Pd", "2g", 0, 0.5, 0.8598], ["Sn", "1b", 0.5, 0.5, 0], ["Sn", "2g", 0, 0.5, 0.6281]], "relaxed_in": "r²SCAN", "starting_structure": "a calculated one from the Alexandria database"}, "values": {"unscreened_plasma_energy_of_free_electrons_eV": 3.62, "least_unscreened_plasma_energy_over_polarisations_eV": 2.35, "polarisation_of_plasmon_and_onset": "across c", "lowest_plasmon_eV": 12.03, "interband_onset_eV": null, "reflectance_percent": {"450 nm": 50, "550 nm": 48, "633 nm": 55, "650 nm": 55}, "permittivity_at_633_nm": {"ε1": -5.4, "ε2": 11}, "dip_in_reflectance": {"wavelength_nm": 520, "reflectance_percent": 46}, "interband_ε2": {"0.5 eV": 73, "0.75 eV": 62, "1 eV": 31, "1.25 eV": 22, "1.5 eV": 18, "2 eV": 11, "3 eV": 7.4, "5 eV": 6.5}, "plasmonic_quality_−ε1/ε2_at_633_nm": 0.49, "colour_CIELAB": {"L*": 76, "a*": 6, "b*": 2, "C*": 6}, "sunlight_absorbed_by_an_opaque_piece_percent": 40, "daylight_through_a_10_nm_film_percent": 43, "width_of_hyperbolic_range_eV": 0.0, "absorption_of_a_small_sphere_in_water_um2_per_um3": {"400 to 700 nm": 26, "700 to 1350 nm": 7.5}, "mean_interband_ε2_from_800_to_2500_nm": 39}, "ground_state": {"method": "r²SCAN", "program": "dft", "energy_above_hull_meV_per_atom": 92, "magnetic_order": "none"}, "notes_on_the_results": {"notes": ["The free electrons' plasma energy is 3.62 eV (4.1 across c and 2.4 along c). The plasmon is given for light polarised across c, where the crystal conducts best. That polarisation's ε₁ first rises through zero at 1.88 eV, but with an ε₂ of 10 that is too damped to count as a plasmon. The lowest zero that is sharp, or has little loss, is the plasmon at 12.03 eV.", "Up to 8 eV, the mean ε₂ of the transitions between bands has a local peak of 8.5 at 3.8 eV. For light polarised across c, the ε₂ of the transitions between bands is already over 1 at 0.3 eV, the lowest energy that is looked at, so no onset is given. A clear window, in which it stays under 1 just above the plasmon, is looked for only where the plasmon lies under 5 eV.", "At 633 nm, by axis, ε is −0.04 + 11i across c and −16 + 11i along c. Depending on the polarisation, it reflects 44% across c and 78% along c, a contrast of 34 points.", "Between 0.5 and 5 eV, a small sphere of it in water absorbs with its most prominent peak at 3.21 eV, where its cross-section for each volume is 44 μm² per μm³ and ε is −1.6 + 4.9i for the polarisation that absorbs most. By 5 eV that cross-section has risen further, to 65. The sphere's plasmon needs ε₁ near −3.5 and a small ε₂.", "From 3.83 eV to 4.33 eV, ε₁ is negative for one polarisation and positive for another, and that is the widest of several such stretches. But to count as hyperbolic it has to be larger in size than ε₂ in both, and no such range is 0.05 eV wide. Within that stretch it comes nearest at 4.20 eV, where ε is −0.79 + 6.6i across c and 0.45 + 6.7i along c."]}, "run_times": {"this_property": ["r²SCAN single point with independent-particle optics (10 atoms, 256 k-points, 128-point k-mesh for the optics, 174 bands, k·p interpolation between the k-points): 2.7 min on 4 vCPUs (Intel Xeon)."]}}